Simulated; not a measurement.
{"formula": "MgZrCl6", "space_group": "P-31c", "property": "lattice thermal conductivity", "of": {"temperature_K": 600}, "method": {"name": "the phonons' Boltzmann equation with three-phonon, four-phonon and isotope scattering, and wave-like tunnelling between branches, on forces from r²SCAN+rVV10", "program": "The DFT code, phono3py 4.13 and FourPhonon 1.3, with our own scripts for the force constants", "known_error": "In our tests near 300 K, some in PBEsol, crystals that were too anharmonic for this method or had imaginary modes came out at 0.3 to 4 times the measured value."}, "notes": ["The crystal is taken as perfectly ordered, and any mixing of its elements on one kind of site, as in a solid solution, would usually lower the conductivity, and greatly if their masses differ widely.", "Wavevectors q are in the reciprocal axes of the conventional cell.", "The remaining notes are on the crystal's structure and ground state.", "The gap of a halide in r²SCAN+rVV10 is typically 25 to 35% too narrow, by our tests."], "caution": "Some of these results are doubtful; see the notes after them.", "structure": {"cell": {"a": 6.328, "c": 11.719}, "sites": [["Mg", "2a", 0, 0, 0.25], ["Zr", "2c", "1/3", "2/3", 0.25], ["Cl", "12i", 0.0228, 0.3358, 0.1294]], "relaxed_in": "r²SCAN+rVV10", "starting_structure": "a calculated one, made by putting other elements into a structure from the Materials Project or the Crystallography Open Database and relaxing it with the learned potential PET-OMat"}, "values": {"conductivity_W_per_m_K": null}, "ground_state": {"method": "r²SCAN+rVV10", "program": "dft", "energy_above_hull_meV_per_atom": 0, "magnetic_order": "none"}, "notes_on_the_results": {"notes": ["The conductivity isn't settled, since at 600 K the calculated widths of its phonons are on average 8.4% of their frequencies, and we trust this perturbation theory only up to 8%. The fitted force constants give no imaginary phonon.", "Much of the heat would pass by tunnelling between modes, which this method overestimates in a crystal of weakly bound layers, chains or molecules. The solution itself came to 0.95 W/(m K), as a mean over directions. That and the figures below may be far off, and count as no values. In our tests, crystals that were too anharmonic mostly came out at 0.4 to 0.9 times their measured conductivities, but CuI at 4 times. The force constants were fitted to the forces in 84 randomly displaced supercells, with Born charges found by perturbation theory with r²SCAN.", "By direction, the solution came to 1.23 W/(m K) in the plane of a and b, and 0.39 along c. The lowest isn't settled, since much of it is tunnelling between modes, which this method overestimates across weakly bound layers or chains.", "The heat capacity is 1.60 MJ/(m³ K). In displacements as large as classical thermal motion's, the cubic forces are 29% of the harmonic ones. The strongest bonds set that figure, which says little of a loosely held atom. Over all the modes, most of which carry little heat, the phonons' widths are on average 8.4% of their frequencies. Four-phonon collisions make 24% of the scattering of those that carry the heat.", "Half of the heat is carried by phonons below 38 cm⁻¹, and nine tenths below 83, in a spectrum that reaches 385 and whose widest gap runs from 184 to 227. Half is carried by free paths of over 7.5 nm, in modes that hold 1.4% of the heat capacity. Half is carried by phonons that are faster than 2.1 km/s, and half by those that live longer than 3.1 ps. These medians follow whichever modes still carry the heat, so more scattering can raise them.", "By frequency, in steps of 20 cm⁻¹ from zero, the shares of the heat are 12, 40, 26, 11, 5, 1 and 2%, with 4% above 140. By branch, counted from the lowest at each wavevector, the first 6 carry 15, 19, 25, 10, 13 and 6%, and the other 42 together 13%.", "These are the 8 modes with the largest shares of the heat on this mesh of 405 wavevectors, each with its number of equivalent wavevectors, its frequency, speed and lifetime, and their joint share: branch 3 at q = (1/9, 0, 0), ×6, 27 cm⁻¹, 3.9 km/s, 15 ps, 9.4%; branch 3 at q = (1/9, 0, 1/5), ×12, 29 cm⁻¹, 3.6 km/s, 7.1 ps, 6.2%; branch 2 at q = (1/9, 0, 0), ×6, 15 cm⁻¹, 2.1 km/s, 18 ps, 3.2%; branch 2 at q = (1/9, 0, 1/5), ×12, 18 cm⁻¹, 2.1 km/s, 9.1 ps, 2.7%; branch 1 at q = (1/9, 0, 1/5), ×12, 17 cm⁻¹, 1.9 km/s, 8.5 ps, 2.2%; branch 5 at q = (2/9, 0, 1/5), ×12, 53 cm⁻¹, 3.4 km/s, 2.9 ps, 1.8%; branch 4 at q = (1/9, 1/9, 0), ×6, 45 cm⁻¹, 3.4 km/s, 4.7 ps, 1.7%; branch 3 at q = (1/9, 0, 2/5), ×12, 28 cm⁻¹, 2.2 km/s, 5.9 ps, 1.5%. The modes nearest Γ also stand for the longer waves that the mesh misses, so their shares, and those of the lowest frequencies, depend on the mesh. The four-phonon rates are sampled at random, so the lifetime and share of a mode that is scattered mostly that way can be far off.", "It would be 27% higher without four-phonon scattering, the same with one isotope of each element, and 2% lower by relaxation times, which treat every collision as resisting the flow. Tunnelling between modes gives 26% of it, or 0.25 W/(m K), which is left out of the shares of the heat above. Our own correction for the longest sound waves, which phono3py's mesh samples poorly, gives 9% of the conductivity. In grains of 100 nm, whose walls scatter every phonon, it is 0.86 W/(m K), or 91% as much. That includes 0.25 W/(m K) of tunnelling, which was calculated again with the walls' scattering added to the modes' widths. Of the heat in those grains, tunnelling aside, half is carried below 43 cm⁻¹ and nine tenths below 85, and the lowest three branches carry 54%. Tunnelling isn't calculated again for the mean values without four-phonon scattering and with one isotope of each element, but is held at 0.25 W/(m K).", "By the fitted force constants, the lowest optical mode at Γ is 28 cm⁻¹, moving the atoms mostly perpendicular to c, with 63% of its kinetic energy on Cl and 29% on Zr; and the lowest mode of the waves that double the cell, at A, is 19 cm⁻¹, moving the atoms mostly perpendicular to c, with 64% of its kinetic energy on Cl and 29% on Zr. Under 40 cm⁻¹ the fit can be off by tens of cm⁻¹, and can hide a weak instability. A mode can be low because its atoms are heavy, so these shares needn't show which atom is held most loosely.", "At 600 K its phonons are strongly damped. Heat then also shifts their frequencies, which is left out, and can change the value by a third or more.", "A separate calculation of its harmonic spectrum, by frozen waves, found no imaginary mode at its own wavevectors."]}, "run_times": {"this_property": ["Drawing of randomly displaced supercells: 1 s on 4 vCPUs (AMD EPYC).", "r²SCAN+rVV10 single point, 80 runs: from 5 s (48 atoms, 4 k-points) to 27 s (80 atoms, 2 k-points) on 16 vCPUs, summing to 16 min.", "r²SCAN+rVV10 single point, 8 runs: from 11 s (48 atoms, 2 k-points) to 37 s (64 atoms, 1 k-point) on 4 vCPUs (Intel Xeon), summing to 3.9 min.", "r²SCAN DFPT permittivity and Born charges with their ground state (16 atoms, 32 k-points, further k-points of its own for the field's response): 18 s on 16 vCPUs (Intel Xeon).", "phono3py and FourPhonon, phonon Boltzmann transport with three-phonon scattering and randomly sampled four-phonon processes, after a fit of force constants to given forces (16 atoms, 405 three-phonon q-points): 2.4 min on 16 vCPUs (Intel Xeon).", "Together these used 5.3 vCPU-hours."]}}